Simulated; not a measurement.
{"formula": "Ti3Co2Ag", "space_group": "P4/mmm", "property": "relaxed structure and formation energy", "method": {"name": "r²SCAN", "program": "dft", "known_error": "On magnetic metals in our tests, it missed measured formation enthalpies by 0.08 eV per atom and volumes by 2% on average. Its competing phases and elements may have used any of our builds. Put on one zero, their energies agreed within 0.13 meV per atom in nine of ten, but about one magnetic run in fifty ended in another state."}, "notes": ["The hull is built from a list of measured and predicted phases of these elements, in the same method. Most of those were relaxed by a learned potential and then loosely by DFT, which in a few left the potential's cell as it was.", "In our tests the cohesive energies of 22 transition metals missed by 0.4 eV per atom on average, and a compound carries its elements' errors in proportion.", "The states at the Fermi level are averaged over about 0.1 eV.", "A label such as Ti1 counts that element's sites, in the structure's order.", "The formation energy is relative to ω-Ti (lower in r²SCAN than its usual form), ferromagnetic fcc Co (lower in r²SCAN than its usual form) and fcc Ag.", "Our list of phases has no other structure of this formula, so none was compared.", "r²SCAN puts the magnetic metals Cr, Fe and Co too low in energy beside many of their compounds, so one that has been made can seem unstable, most of all where that element is among its competing phases. In our tests, the formation energies of CoSb, Co₂P, Zr₂Co, HfCo₂, FeGe, FeSi and Cr₃Si lay about 0.1 to 0.2 eV per atom above measured ones, but those of Pt's alloys with Cr or Fe (CrPt₃, FePt, FePt₃ and Fe₃Pt) lay about as far below.", "r²SCAN can give a metal moments that are too large, or that the real one lacks, and can choose the wrong order."], "structure": {"cell": {"a": 2.93, "c": 10.211}, "sites": [["Ti", "1a", 0, 0, 0], ["Ti", "2g", 0, 0, 0.2988], ["Co", "2h", 0.5, 0.5, 0.1455], ["Ag", "1d", 0.5, 0.5, 0.5]], "relaxed_in": "r²SCAN", "before_relaxation": {"source": "a guess, made by putting other elements into a known structure and scaling its cell", "space_group": "P4/mmm", "cell": {"a": 2.969, "c": 9.865}, "sites": [["Ti", "1a", 0, 0, 0], ["Ti", "2g", 0, 0, 0.2916], ["Co", "2h", 0.5, 0.5, 0.1555], ["Ag", "1d", 0.5, 0.5, 0.5]]}}, "values": {"formation_energy_eV_per_atom": -0.218, "energy_above_hull_meV_per_atom": 72, "cohesive_energy_eV_per_atom": 4.61, "band_gap_eV": 0.0, "states_at_fermi_level_per_eV_per_atom": 0.63, "unenhanced_sommerfeld_coefficient_mJ_per_K2_per_mol_of_atoms": 1.48, "density_g_per_cm3": 6.99, "volume_Å3_per_atom": 14.61, "magnetic_order": "ferromagnetic", "kind_of_order_is_decided_in_this_method": true, "net_moment_μB_per_formula_unit": 2.88, "dimensions_of_bonding": 3, "is_polar": false, "nearest_neighbours_Å": {"Ti–Co": 2.55, "Ti–Ag": 2.92}, "neighbours": {"Ti1": "8 Co at 2.55 Å and 6 Ti (4 at 2.93 and 2 at 3.05 Å)", "Ti2": "4 Co at 2.60 Å, 4 Ag at 2.92 Å and 5 Ti (4 at 2.93 and 1 at 3.05 Å)", "Co": "8 Ti (4 at 2.55 and 4 at 2.60 Å) and 5 Co (4 at 2.93 and 1 at 2.97 Å)", "Ag": "8 Ti at 2.92 Å and 4 Ag at 2.93 Å [cuboctahedron]"}, "shortest_distances_of_other_pairs_Å": {"Co–Ag": 3.62}, "lowest_mixture_of_other_formulas": [{"formula": "TiCo", "space_group": "Pm-3m", "share_of_atoms": 0.667, "formation_energy_eV_per_atom": -0.408, "structure_is_from": "the Materials Project"}, {"formula": "TiAg", "space_group": "P4/nmm", "share_of_atoms": 0.333, "formation_energy_eV_per_atom": -0.054, "structure_is_from": "the Materials Project"}], "energy_above_that_mixture_meV_per_atom": 72}, "notes_on_the_results": {"notes": ["DFT reaches this structure both by itself and after a learned potential has taken the relaxation's first steps. No distortion of lower symmetry was looked for, except any that an order of spins or orbitals brings, so the crystal may be unstable against one."]}, "run_times": {"relaxation_and_ground_state": ["The learned potential PET-OMat, first guess at the structure, which DFT may not use (6 atoms): 11 s on 4 vCPUs (AMD EPYC).", "r²SCAN single point, 14 runs: from 9 s (6 atoms, 484 k-points, light settings) to 33 s (12 atoms, 242 k-points, spin-polarised, light settings) on 4 vCPUs (AMD EPYC), summing to 4.5 min.", "r²SCAN single point, 6 runs (spin-polarised): from 13 s (12 atoms, 256 k-points, light settings) to 37 s (24 atoms, 128 k-points, light settings) on 16 vCPUs (AMD EPYC), summing to 1.8 min.", "r²SCAN relaxation, 4 runs (spin-polarised): from 11 s (6 atoms, 486 k-points, 6 steps) to 73 s (24 atoms, 126 k-points, 7 steps) on 16 vCPUs (AMD EPYC), summing to 2.0 min.", "r²SCAN relaxation (6 atoms, 243 k-points, spin-polarised, 6 steps): 20 s on 4 vCPUs (AMD EPYC).", "r²SCAN single point (6 atoms, 484 k-points, spin-polarised, light settings): 29 s on 4 vCPUs (AMD EPYC).", "r²SCAN single point with band energies (6 atoms, 1,152 k-points, bands at 241 k-points, spin-polarised): 16 s on 16 vCPUs (AMD EPYC).", "Together these used 87 vCPU-minutes."]}}